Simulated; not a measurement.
{"formula": "Sm2Co5Ga2", "space_group": "R-3m", "property": "surface energy and work function", "of": {"face": "(0 0 0 1)", "terminations": ["Co, with Sm at 0.68 Å beneath it as cut", "Sm, with 3 Co at 1.28 Å beneath it as cut"]}, "method": {"name": "r²SCAN on a slab", "program": "our DFT code", "known_error": "In our r²SCAN tests on four faces of Fe and Ni, work functions were 0.25 to 1.0 eV too low, and Fe's mean surface energy matched measurement; other magnets' are untested."}, "notes": ["The slab was started in the crystal's magnetic order, and no other was tried at the face.", "The surface stress is rough: in our test on one face of a metal, it went from 0.8 to 1.9 N/m with the mesh and the thickness.", "The moments are sizes, for each element's outermost atoms, however deep those lie. Each is within a sphere whose radius is about 0.4 of its atom's shortest bond, so a change in that bond at the face changes the value by that alone.", "The cut breaks 38.2 Sm–Co (3.05 to 3.09 Å), 12.7 Co–Co (2.46 Å) and 12.7 Sm–Sm (3.30 Å) bonds per nm², for the two new faces together.", "The slab's two sides differ, so its energy and stress are their means, and any pair of numbers is in the order of the terminations.", "The slab is bare and stoichiometric. A learned potential (PET-OMat) chose its cut and starting positions, from which r²SCAN relaxed it, with its middle held. A reconstruction may have been missed, and no other thickness was tried.", "The remaining notes are on the crystal's structure and ground state.", "Sm is calculated as trivalent, with its 4f electrons held in the core, so their moment and levels are left out. Its PAW file is pslibrary's, regenerated with an added f projector that was set by agreement with VASP.", "r²SCAN puts the magnetic metals Cr, Fe and Co too low in energy beside many of their compounds, so one that has been made can seem unstable, most of all where that element is among its competing phases.", "r²SCAN can give a metal moments that are too large, or that the real one lacks, and can choose the wrong order."], "structure": {"cell": {"a": 5.216, "c": 35.231}, "sites": [["Sm", "6c", 0, 0, 0.3526], ["Sm", "6c", 0, 0, 0.4505], ["Co", "3a", 0, 0, 0], ["Co", "9d", 0.5, 0, 0.5], ["Co", "18h", 0.1645, 0.8355, 0.9443], ["Ga", "6c", 0, 0, 0.1119], ["Ga", "6c", 0, 0, 0.2231]], "relaxed_in": "r²SCAN", "starting_structure": "a calculated one from the Materials Project", "slab": {"atoms": 18, "thickness_A": 11.7, "surface_cell": {"a": 5.22, "b": 5.22, "gamma": 120.0}}}, "values": {"mean_surface_energy_J_per_m2": 1.46, "work_function_eV": [2.92, 2.19], "mean_tensile_surface_stress_averaged_over_directions_N_per_m": 3.5, "outer_atoms_move_out_from_slab_middle_A": [{"Co": -0.31}, {"Sm": 0.15}], "moment_within_spheres_of_topmost_atoms_μB": [{"Co": 1.95}, {"Co": 1.76}], "their_moment_within_spheres_in_the_crystal_μB": [{"Co": 1.85}, {"Co": 1.46}]}, "ground_state": {"method": "r²SCAN", "program": "our DFT code", "energy_above_hull_meV_per_atom": 105, "magnetic_order_without_4f_moments": "ferrimagnetic"}, "notes_on_the_results": {"notes": ["Another cut of this face gives 1.39 J/m²."]}, "run_times": {"this_property": ["The learned potential PET-OMat, first guess at the structure, which DFT may not use (18 atoms): 7 s on 4 vCPUs (Intel Xeon).", "The learned potential PET-OMat, screening and relaxations of candidate slabs, 4 runs (at most 96 atoms): from 36 s (1 face) to 2.7 min (13 faces) on 16 vCPUs (Intel Xeon), summing to 4.8 min.", "Our DFT code, r²SCAN relaxation in a fixed cell, 5 runs (spin-polarised, cell with vacuum): from 70 s (18 atoms, 49 k-points, 4 steps) to 17 min (54 atoms, 21 k-points, 6 steps) on 16 vCPUs, summing to 43 min.", "Our DFT code, r²SCAN single point, 9 runs (spin-polarised): from 56 s (18 atoms, 121 k-points, cell with vacuum) to 16 min (36 atoms, 396 k-points) on 16 vCPUs, summing to 71 min.", "Together these used 32 vCPU-hours.", "These runs were for 5 cuts of its faces together."]}}